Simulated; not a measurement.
{"series": "A film of a wurtzite-type crystal (0001), 8 cation planes thick, at the polar bulk's lattice, between Ir-ended IrAl(001) electrodes", "what_changes": "the film", "about": "These values are gathered from the members' own records, and the series may have further members that aren't given here. A pair of members is compared in the methods that have both. The methods disagree on it if two put it in opposite orders, each by more than any stated margin, and it's otherwise too close to tell if one is within that margin. Signs are counted likewise. A percentage is null where the mean size is within the margin. Agreement between methods doesn't show that they're right.", "quantities": [{"quantity": "the electron barrier at the top electrode, with the polarisation pointing towards it, with HSE06's band edges, in eV", "methods_and_checks": ["Each is a shorted, periodic stack at 0 K, relaxed in r²SCAN+rVV10 in VASP from one domain, with interfaces that the learned potential PET-MAD proposed. The other methods are single points on that structure. The electrodes are strained onto the film, by amounts and in cells that can differ between members. An alloy is one ordered arrangement. A stack with an electrode of pure Fe, Co or Ni has collinear spin, and any other has no spin, even if it's magnetic. A barrier is the distance from the Fermi level to the film's band edge, extrapolated to its outermost cations along the straight line of the electrostatic potential at its middle's atoms, whose slope is the field. In a polar (001) fluorite that line is fitted with a tail from each face, which falls to 31% a plane, so its field is the one that the middle would have without the faces' distortions. The values with HSE06's edges are r²SCAN+rVV10's, moved by HSE06's shift of the edge in the film's bulk, so for one bulk their changes are r²SCAN+rVV10's own. These ideal interfaces miss our marks against measured ones, which are rough, oxidised and full of defects. Our 52 barriers with HSE06's edges are a mean of 0.6 eV (28%) off, counting three that we couldn't calculate as wholly wrong, and their changes between electrodes 0.47 eV (94%), with 71% of signs right. In GaN the Fermi level always came out too near the valence band, by up to 1.2 eV. In our own tests, HSE06 in the whole stack differed from its edges alone by a mean of 0.15 eV, and by up to 0.7 (25%). An electrode twice as thick moved two stacks' barriers by up to 0.07 eV (3%), and Quantum ESPRESSO matched VASP's PBEsol barriers to a mean of 0.01 eV (under 1%). Faces of nearly the same energy can have very different barriers, and the search can miss a lower one. Between HfO₂, Hf₀.₅Zr₀.₅O₂ and ZrO₂ on one electrode, beyond the usual shift between those films, 30% of the barriers differed by over 0.25 eV (14% of their mean), and the worst by 2.5 eV, which can reverse the change on switching. So such a difference may come from the face that was found, and not from the film or electrode."], "members": [{"member": "Al₀.₆₇Sc₀.₃₃N", "note": "Its cell has 83 Å², with an electrode strained by up to 6%.", "HSE06's edges on r²SCAN+rVV10's line-up": 1.61}, {"member": "Ga₀.₆₇Sc₀.₃₃N", "note": "Its cell has 85 Å², with an electrode strained by up to 4%.", "HSE06's edges on r²SCAN+rVV10's line-up": 2.24}, {"member": "Zn₀.₆₇Mg₀.₃₃O", "note": "Its cell has 82 Å², with an electrode strained by up to 6%. It has doubts on carriers that may spill into the film in r²SCAN+rVV10.", "HSE06's edges on r²SCAN+rVV10's line-up": 1.15}]}, {"quantity": "the electron barrier at the top electrode, with the polarisation pointing towards it, in eV", "methods_and_checks": ["Each is a shorted, periodic stack at 0 K, relaxed in r²SCAN+rVV10 in VASP from one domain, with interfaces that the learned potential PET-MAD proposed. The other methods are single points on that structure. The electrodes are strained onto the film, by amounts and in cells that can differ between members. An alloy is one ordered arrangement. A stack with an electrode of pure Fe, Co or Ni has collinear spin, and any other has no spin, even if it's magnetic. A barrier is the distance from the Fermi level to the film's band edge, extrapolated to its outermost cations along the straight line of the electrostatic potential at its middle's atoms, whose slope is the field. In a polar (001) fluorite that line is fitted with a tail from each face, which falls to 31% a plane, so its field is the one that the middle would have without the faces' distortions. These ideal interfaces miss our marks against measured ones, which are rough, oxidised and full of defects. Our 52 barriers with HSE06's edges are a mean of 0.6 eV (28%) off, counting three that we couldn't calculate as wholly wrong, and their changes between electrodes 0.47 eV (94%), with 71% of signs right. In GaN the Fermi level always came out too near the valence band, by up to 1.2 eV. In our own tests, HSE06 in the whole stack differed from its edges alone by a mean of 0.15 eV, and by up to 0.7 (25%). An electrode twice as thick moved two stacks' barriers by up to 0.07 eV (3%), and Quantum ESPRESSO matched VASP's PBEsol barriers to a mean of 0.01 eV (under 1%). Faces of nearly the same energy can have very different barriers, and the search can miss a lower one. Between HfO₂, Hf₀.₅Zr₀.₅O₂ and ZrO₂ on one electrode, beyond the usual shift between those films, 30% of the barriers differed by over 0.25 eV (14% of their mean), and the worst by 2.5 eV, which can reverse the change on switching. So such a difference may come from the face that was found, and not from the film or electrode."], "members": [{"member": "Al₀.₆₇Sc₀.₃₃N", "note": "Its cell has 83 Å², with an electrode strained by up to 6%.", "r²SCAN+rVV10": 1.27, "PBEsol": 1.02, "LDA": 0.98, "RPBE": 1.11, "TASK": 1.67}, {"member": "Ga₀.₆₇Sc₀.₃₃N", "note": "Its cell has 85 Å², with an electrode strained by up to 4%.", "r²SCAN+rVV10": 1.91, "PBEsol": 1.62, "LDA": 1.67, "RPBE": 1.72}, {"member": "Zn₀.₆₇Mg₀.₃₃O", "note": "Its cell has 82 Å², with an electrode strained by up to 6%. It has doubts on carriers that may spill into the film in r²SCAN+rVV10.", "r²SCAN+rVV10": 0.76, "PBEsol": 0.45, "LDA": 0.46, "RPBE": 0.61}], "agreement": {"margin": 0.05, "all methods": {"on_each_member's_sign": {"agree": 3, "disagree": 0}, "on_each_pair's_order": {"agree": 3, "disagree": 0}}, "PBEsol against r²SCAN+rVV10": {"on_each_member's_sign": {"agree": 3, "disagree": 0}, "on_each_pair's_order": {"agree": 3, "disagree": 0}, "mean_difference": -0.283, "mean_absolute_difference_as_percent_of_the_mean_size": 21.6, "mean_absolute_difference_in_changes_between_members_as_percent_of_their_mean_size": 5.2}, "LDA against r²SCAN+rVV10": {"on_each_member's_sign": {"agree": 3, "disagree": 0}, "on_each_pair's_order": {"agree": 3, "disagree": 0}, "mean_difference": -0.277, "mean_absolute_difference_as_percent_of_the_mean_size": 21.1, "mean_absolute_difference_in_changes_between_members_as_percent_of_their_mean_size": 5.2}, "RPBE against r²SCAN+rVV10": {"on_each_member's_sign": {"agree": 3, "disagree": 0}, "on_each_pair's_order": {"agree": 3, "disagree": 0}, "mean_difference": -0.167, "mean_absolute_difference_as_percent_of_the_mean_size": 12.7, "mean_absolute_difference_in_changes_between_members_as_percent_of_their_mean_size": 3.5}}}, {"quantity": "the electron barrier at the top electrode, with the polarisation pointing away from it, with HSE06's band edges, in eV", "methods_and_checks": ["Each is a shorted, periodic stack at 0 K, relaxed in r²SCAN+rVV10 in VASP from one domain, with interfaces that the learned potential PET-MAD proposed. The other methods are single points on that structure. The electrodes are strained onto the film, by amounts and in cells that can differ between members. An alloy is one ordered arrangement. A stack with an electrode of pure Fe, Co or Ni has collinear spin, and any other has no spin, even if it's magnetic. A barrier is the distance from the Fermi level to the film's band edge, extrapolated to its outermost cations along the straight line of the electrostatic potential at its middle's atoms, whose slope is the field. In a polar (001) fluorite that line is fitted with a tail from each face, which falls to 31% a plane, so its field is the one that the middle would have without the faces' distortions. The values with HSE06's edges are r²SCAN+rVV10's, moved by HSE06's shift of the edge in the film's bulk, so for one bulk their changes are r²SCAN+rVV10's own. These ideal interfaces miss our marks against measured ones, which are rough, oxidised and full of defects. Our 52 barriers with HSE06's edges are a mean of 0.6 eV (28%) off, counting three that we couldn't calculate as wholly wrong, and their changes between electrodes 0.47 eV (94%), with 71% of signs right. In GaN the Fermi level always came out too near the valence band, by up to 1.2 eV. In our own tests, HSE06 in the whole stack differed from its edges alone by a mean of 0.15 eV, and by up to 0.7 (25%). An electrode twice as thick moved two stacks' barriers by up to 0.07 eV (3%), and Quantum ESPRESSO matched VASP's PBEsol barriers to a mean of 0.01 eV (under 1%). Faces of nearly the same energy can have very different barriers, and the search can miss a lower one. Between HfO₂, Hf₀.₅Zr₀.₅O₂ and ZrO₂ on one electrode, beyond the usual shift between those films, 30% of the barriers differed by over 0.25 eV (14% of their mean), and the worst by 2.5 eV, which can reverse the change on switching. So such a difference may come from the face that was found, and not from the film or electrode."], "members": [{"member": "Al₀.₆₇Sc₀.₃₃N", "note": "Its cell has 83 Å², with an electrode strained by up to 6%.", "HSE06's edges on r²SCAN+rVV10's line-up": 2.07}, {"member": "Ga₀.₆₇Sc₀.₃₃N", "note": "Its cell has 85 Å², with an electrode strained by up to 4%.", "HSE06's edges on r²SCAN+rVV10's line-up": 2.43}, {"member": "Zn₀.₆₇Mg₀.₃₃O", "note": "Its cell has 82 Å², with an electrode strained by up to 6%. It has doubts on carriers that may spill into the film in r²SCAN+rVV10.", "HSE06's edges on r²SCAN+rVV10's line-up": 0.39}]}, {"quantity": "the electron barrier at the top electrode, with the polarisation pointing away from it, in eV", "methods_and_checks": ["Each is a shorted, periodic stack at 0 K, relaxed in r²SCAN+rVV10 in VASP from one domain, with interfaces that the learned potential PET-MAD proposed. The other methods are single points on that structure. The electrodes are strained onto the film, by amounts and in cells that can differ between members. An alloy is one ordered arrangement. A stack with an electrode of pure Fe, Co or Ni has collinear spin, and any other has no spin, even if it's magnetic. A barrier is the distance from the Fermi level to the film's band edge, extrapolated to its outermost cations along the straight line of the electrostatic potential at its middle's atoms, whose slope is the field. In a polar (001) fluorite that line is fitted with a tail from each face, which falls to 31% a plane, so its field is the one that the middle would have without the faces' distortions. These ideal interfaces miss our marks against measured ones, which are rough, oxidised and full of defects. Our 52 barriers with HSE06's edges are a mean of 0.6 eV (28%) off, counting three that we couldn't calculate as wholly wrong, and their changes between electrodes 0.47 eV (94%), with 71% of signs right. In GaN the Fermi level always came out too near the valence band, by up to 1.2 eV. In our own tests, HSE06 in the whole stack differed from its edges alone by a mean of 0.15 eV, and by up to 0.7 (25%). An electrode twice as thick moved two stacks' barriers by up to 0.07 eV (3%), and Quantum ESPRESSO matched VASP's PBEsol barriers to a mean of 0.01 eV (under 1%). Faces of nearly the same energy can have very different barriers, and the search can miss a lower one. Between HfO₂, Hf₀.₅Zr₀.₅O₂ and ZrO₂ on one electrode, beyond the usual shift between those films, 30% of the barriers differed by over 0.25 eV (14% of their mean), and the worst by 2.5 eV, which can reverse the change on switching. So such a difference may come from the face that was found, and not from the film or electrode."], "members": [{"member": "Al₀.₆₇Sc₀.₃₃N", "note": "Its cell has 83 Å², with an electrode strained by up to 6%.", "r²SCAN+rVV10": 1.73, "PBEsol": 1.42, "LDA": 1.38, "RPBE": 1.52, "TASK": 2.18}, {"member": "Ga₀.₆₇Sc₀.₃₃N", "note": "Its cell has 85 Å², with an electrode strained by up to 4%.", "r²SCAN+rVV10": 2.1, "PBEsol": 1.8, "LDA": 1.85, "RPBE": 1.9}, {"member": "Zn₀.₆₇Mg₀.₃₃O", "note": "Its cell has 82 Å², with an electrode strained by up to 6%. It has doubts on carriers that may spill into the film in r²SCAN+rVV10.", "r²SCAN+rVV10": 0.0, "PBEsol": -0.28, "LDA": -0.26, "RPBE": -0.14}], "agreement": {"margin": 0.05, "all methods": {"on_each_member's_sign": {"agree": 2, "disagree": 0, "too_close_to_tell": 1}, "on_each_pair's_order": {"agree": 3, "disagree": 0}}, "PBEsol against r²SCAN+rVV10": {"on_each_member's_sign": {"agree": 2, "disagree": 0, "too_close_to_tell": 1}, "on_each_pair's_order": {"agree": 3, "disagree": 0}, "mean_difference": -0.297, "mean_absolute_difference_as_percent_of_the_mean_size": 23.2, "mean_absolute_difference_in_changes_between_members_as_percent_of_their_mean_size": 1.4}, "LDA against r²SCAN+rVV10": {"on_each_member's_sign": {"agree": 2, "disagree": 0, "too_close_to_tell": 1}, "on_each_pair's_order": {"agree": 3, "disagree": 0}, "mean_difference": -0.287, "mean_absolute_difference_as_percent_of_the_mean_size": 22.5, "mean_absolute_difference_in_changes_between_members_as_percent_of_their_mean_size": 4.8}, "RPBE against r²SCAN+rVV10": {"on_each_member's_sign": {"agree": 2, "disagree": 0, "too_close_to_tell": 1}, "on_each_pair's_order": {"agree": 3, "disagree": 0}, "mean_difference": -0.183, "mean_absolute_difference_as_percent_of_the_mean_size": 14.4, "mean_absolute_difference_in_changes_between_members_as_percent_of_their_mean_size": 3.3}}}, {"quantity": "the upward polarisation in the film's middle, as a share of the bulk's at the same strain, after relaxing from the upward state", "methods_and_checks": ["Each is a shorted, periodic stack at 0 K, relaxed in r²SCAN+rVV10 in VASP from one domain, with interfaces that the learned potential PET-MAD proposed. The other methods are single points on that structure. The electrodes are strained onto the film, by amounts and in cells that can differ between members. An alloy is one ordered arrangement. A stack with an electrode of pure Fe, Co or Ni has collinear spin, and any other has no spin, even if it's magnetic. The barriers' changes on switching also miss our mark. Eight are a mean of 0.7 eV (130%) from measured ones, which is worse than guessing no change. SrRuO₃'s screening length on BaTiO₃ is 2.1 and 3.4 times two measured ones. An electrode twice as thick moved two stacks' changes by 0.05 eV (14 and 10%). Faces of nearly the same energy can have very different barriers, and the search can miss a lower one. Between HfO₂, Hf₀.₅Zr₀.₅O₂ and ZrO₂ on one electrode, beyond the usual shift between those films, 30% of the barriers differed by over 0.25 eV (14% of their mean), and the worst by 2.5 eV, which can reverse the change on switching. So such a difference may come from the face that was found, and not from the film or electrode."], "members": [{"member": "Al₀.₆₇Sc₀.₃₃N", "note": "Its cell has 83 Å², with an electrode strained by up to 6%.", "r²SCAN+rVV10": 0.97}, {"member": "Ga₀.₆₇Sc₀.₃₃N", "note": "Its cell has 85 Å², with an electrode strained by up to 4%.", "r²SCAN+rVV10": 0.99}, {"member": "Zn₀.₆₇Mg₀.₃₃O", "note": "Its cell has 82 Å², with an electrode strained by up to 6%. It has doubts on carriers that may spill into the film in r²SCAN+rVV10.", "r²SCAN+rVV10": 1.02}]}, {"quantity": "the top electrode's electron barrier with the polarisation pointing away from it, less that with it pointing towards it, in eV", "methods_and_checks": ["Each is a shorted, periodic stack at 0 K, relaxed in r²SCAN+rVV10 in VASP from one domain, with interfaces that the learned potential PET-MAD proposed. The other methods are single points on that structure. The electrodes are strained onto the film, by amounts and in cells that can differ between members. An alloy is one ordered arrangement. A stack with an electrode of pure Fe, Co or Ni has collinear spin, and any other has no spin, even if it's magnetic. A barrier is the distance from the Fermi level to the film's band edge, extrapolated to its outermost cations along the straight line of the electrostatic potential at its middle's atoms, whose slope is the field. In a polar (001) fluorite that line is fitted with a tail from each face, which falls to 31% a plane, so its field is the one that the middle would have without the faces' distortions. A cubic electrode on a perovskite starts from one registry in both polarities, and otherwise each polarity has its own lowest interfaces. A change in their bonding can outweigh the imperfect screening, and reverse the sign. The barriers' changes on switching also miss our mark. Eight are a mean of 0.7 eV (130%) from measured ones, which is worse than guessing no change. SrRuO₃'s screening length on BaTiO₃ is 2.1 and 3.4 times two measured ones. An electrode twice as thick moved two stacks' changes by 0.05 eV (14 and 10%). Faces of nearly the same energy can have very different barriers, and the search can miss a lower one. Between HfO₂, Hf₀.₅Zr₀.₅O₂ and ZrO₂ on one electrode, beyond the usual shift between those films, 30% of the barriers differed by over 0.25 eV (14% of their mean), and the worst by 2.5 eV, which can reverse the change on switching. So such a difference may come from the face that was found, and not from the film or electrode."], "members": [{"member": "Al₀.₆₇Sc₀.₃₃N", "note": "Its cell has 83 Å², with an electrode strained by up to 6%.", "r²SCAN+rVV10": 0.46, "PBEsol": 0.41, "LDA": 0.41, "RPBE": 0.41, "TASK": 0.51}, {"member": "Ga₀.₆₇Sc₀.₃₃N", "note": "Its cell has 85 Å², with an electrode strained by up to 4%.", "r²SCAN+rVV10": 0.19, "PBEsol": 0.18, "LDA": 0.18, "RPBE": 0.18}, {"member": "Zn₀.₆₇Mg₀.₃₃O", "note": "Its cell has 82 Å², with an electrode strained by up to 6%. It has doubts on carriers that may spill into the film in r²SCAN+rVV10.", "r²SCAN+rVV10": -0.76, "PBEsol": -0.73, "LDA": -0.73, "RPBE": -0.75}], "agreement": {"margin": 0.05, "all methods": {"on_each_member's_sign": {"agree": 3, "disagree": 0}, "on_each_pair's_order": {"agree": 3, "disagree": 0}}, "PBEsol against r²SCAN+rVV10": {"on_each_member's_sign": {"agree": 3, "disagree": 0}, "on_each_pair's_order": {"agree": 3, "disagree": 0}, "mean_difference": -0.01, "mean_absolute_difference_as_percent_of_the_mean_size": 6.4, "mean_absolute_difference_in_changes_between_members_as_percent_of_their_mean_size": 6.6}, "LDA against r²SCAN+rVV10": {"on_each_member's_sign": {"agree": 3, "disagree": 0}, "on_each_pair's_order": {"agree": 3, "disagree": 0}, "mean_difference": -0.01, "mean_absolute_difference_as_percent_of_the_mean_size": 6.4, "mean_absolute_difference_in_changes_between_members_as_percent_of_their_mean_size": 6.6}, "RPBE against r²SCAN+rVV10": {"on_each_member's_sign": {"agree": 3, "disagree": 0}, "on_each_pair's_order": {"agree": 3, "disagree": 0}, "mean_difference": -0.0167, "mean_absolute_difference_as_percent_of_the_mean_size": 5.0, "mean_absolute_difference_in_changes_between_members_as_percent_of_their_mean_size": 4.9}}}, {"quantity": "the top electrode's effective screening length, in Å", "methods_and_checks": ["Each is a shorted, periodic stack at 0 K, relaxed in r²SCAN+rVV10 in VASP from one domain, with interfaces that the learned potential PET-MAD proposed. The other methods are single points on that structure. The electrodes are strained onto the film, by amounts and in cells that can differ between members. An alloy is one ordered arrangement. A stack with an electrode of pure Fe, Co or Ni has collinear spin, and any other has no spin, even if it's magnetic. A barrier is the distance from the Fermi level to the film's band edge, extrapolated to its outermost cations along the straight line of the electrostatic potential at its middle's atoms, whose slope is the field. In a polar (001) fluorite that line is fitted with a tail from each face, which falls to 31% a plane, so its field is the one that the middle would have without the faces' distortions. The effective screening length is ε₀ times the barrier's change on switching, over the displacement field's. A cubic electrode on a perovskite starts from one registry in both polarities, and otherwise each polarity has its own lowest interfaces. A change in their bonding can outweigh the imperfect screening, and reverse the sign. The barriers' changes on switching also miss our mark. Eight are a mean of 0.7 eV (130%) from measured ones, which is worse than guessing no change. SrRuO₃'s screening length on BaTiO₃ is 2.1 and 3.4 times two measured ones. An electrode twice as thick moved two stacks' changes by 0.05 eV (14 and 10%). Faces of nearly the same energy can have very different barriers, and the search can miss a lower one. Between HfO₂, Hf₀.₅Zr₀.₅O₂ and ZrO₂ on one electrode, beyond the usual shift between those films, 30% of the barriers differed by over 0.25 eV (14% of their mean), and the worst by 2.5 eV, which can reverse the change on switching. So such a difference may come from the face that was found, and not from the film or electrode."], "members": [{"member": "Al₀.₆₇Sc₀.₃₃N", "note": "Its cell has 83 Å², with an electrode strained by up to 6%.", "r²SCAN+rVV10": 0.02}, {"member": "Ga₀.₆₇Sc₀.₃₃N", "note": "Its cell has 85 Å², with an electrode strained by up to 4%.", "r²SCAN+rVV10": 0.008}, {"member": "Zn₀.₆₇Mg₀.₃₃O", "note": "Its cell has 82 Å², with an electrode strained by up to 6%. It has doubts on carriers that may spill into the film in r²SCAN+rVV10.", "r²SCAN+rVV10": -0.039}]}, {"quantity": "the field along the polarisation, in MV/cm", "methods_and_checks": ["Each is a shorted, periodic stack at 0 K, relaxed in r²SCAN+rVV10 in VASP from one domain, with interfaces that the learned potential PET-MAD proposed. The other methods are single points on that structure. The electrodes are strained onto the film, by amounts and in cells that can differ between members. An alloy is one ordered arrangement. A stack with an electrode of pure Fe, Co or Ni has collinear spin, and any other has no spin, even if it's magnetic. A barrier is the distance from the Fermi level to the film's band edge, extrapolated to its outermost cations along the straight line of the electrostatic potential at its middle's atoms, whose slope is the field. In a polar (001) fluorite that line is fitted with a tail from each face, which falls to 31% a plane, so its field is the one that the middle would have without the faces' distortions. A cubic electrode on a perovskite starts from one registry in both polarities, and otherwise each polarity has its own lowest interfaces. A change in their bonding can outweigh the imperfect screening, and reverse the sign. The barriers' changes on switching also miss our mark. Eight are a mean of 0.7 eV (130%) from measured ones, which is worse than guessing no change. SrRuO₃'s screening length on BaTiO₃ is 2.1 and 3.4 times two measured ones. An electrode twice as thick moved two stacks' changes by 0.05 eV (14 and 10%). Faces of nearly the same energy can have very different barriers, and the search can miss a lower one. Between HfO₂, Hf₀.₅Zr₀.₅O₂ and ZrO₂ on one electrode, beyond the usual shift between those films, 30% of the barriers differed by over 0.25 eV (14% of their mean), and the worst by 2.5 eV, which can reverse the change on switching. So such a difference may come from the face that was found, and not from the film or electrode."], "members": [{"member": "Al₀.₆₇Sc₀.₃₃N", "note": "Its cell has 83 Å², with an electrode strained by up to 6%.", "r²SCAN+rVV10": -2.67, "PBEsol": -2.34, "LDA": -2.34, "RPBE": -2.38, "TASK": -2.93}, {"member": "Ga₀.₆₇Sc₀.₃₃N", "note": "Its cell has 85 Å², with an electrode strained by up to 4%.", "r²SCAN+rVV10": -1.07, "PBEsol": -0.98, "LDA": -1.0, "RPBE": -1.01}, {"member": "Zn₀.₆₇Mg₀.₃₃O", "note": "Its cell has 82 Å², with an electrode strained by up to 6%. It has doubts on carriers that may spill into the film in r²SCAN+rVV10.", "r²SCAN+rVV10": 4.15, "PBEsol": 4.0, "LDA": 3.98, "RPBE": 4.12}], "agreement": {"margin": 0.3, "all methods": {"on_each_member's_sign": {"agree": 3, "disagree": 0}, "on_each_pair's_order": {"agree": 3, "disagree": 0}}, "PBEsol against r²SCAN+rVV10": {"on_each_member's_sign": {"agree": 3, "disagree": 0}, "on_each_pair's_order": {"agree": 3, "disagree": 0}, "mean_difference": 0.09, "mean_absolute_difference_as_percent_of_the_mean_size": 7.2, "mean_absolute_difference_in_changes_between_members_as_percent_of_their_mean_size": 7.0}, "LDA against r²SCAN+rVV10": {"on_each_member's_sign": {"agree": 3, "disagree": 0}, "on_each_pair's_order": {"agree": 3, "disagree": 0}, "mean_difference": 0.0767, "mean_absolute_difference_as_percent_of_the_mean_size": 7.2, "mean_absolute_difference_in_changes_between_members_as_percent_of_their_mean_size": 7.3}, "RPBE against r²SCAN+rVV10": {"on_each_member's_sign": {"agree": 3, "disagree": 0}, "on_each_pair's_order": {"agree": 3, "disagree": 0}, "mean_difference": 0.107, "mean_absolute_difference_as_percent_of_the_mean_size": 4.8, "mean_absolute_difference_in_changes_between_members_as_percent_of_their_mean_size": 4.7}}}]}